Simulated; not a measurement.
{"formula": "TiW", "space_group": "Amm2", "property": "surface energy and work function", "of": {"face": "(0 1 1)", "terminations": ["half a plane of Ti, with Ti at 0.14 Å and 2 W at 1.35 Å beneath it as cut", "half a plane of Ti, with TiW at 1.24 Å beneath it as cut"]}, "method": {"name": "r²SCAN on a slab", "program": "dft", "known_error": "In our r²SCAN tests, work functions were 0.2 eV too low on average and up to 0.7 (37 faces of 16 crystals), and five elements' mean surface energies within 21% of measurement; compounds' are untested."}, "notes": ["The surface stress is rough: in our test on one face of a metal, it went from 0.8 to 1.9 N/m with the mesh and the thickness.", "The cut leaves half of one plane on each side, and a face that ends in a whole plane can have very different values.", "The slab's two sides differ, so its energy and stress are their means, and any pair of numbers is in the order of the terminations.", "The slab is bare and stoichiometric. A learned potential (PET-OMat) chose its cut and starting positions, from which r²SCAN relaxed it, with its middle held. A reconstruction may have been missed, and no other thickness was tried.", "The values leave out spin–orbit coupling."], "structure": {"cell": {"a": 4.477, "b": 6.385, "c": 8.997}, "sites": [["Ti", "2a", 0, 0, 0], ["Ti", "2b", 0.5, 0, 0.2334], ["Ti", "4d", 0, 0.2336, 0.7402], ["W", "2a", 0, 0, 0.4856], ["W", "2b", 0.5, 0, 0.7443], ["W", "4e", 0.5, 0.2465, 0.4894]], "relaxed_in": "r²SCAN", "starting_structure": "a calculated one from the Open Quantum Materials Database", "slab": {"atoms": 48, "thickness_A": 15.6, "surface_cell": {"a": 7.1, "b": 7.1, "gamma": 78.1}}}, "values": {"mean_surface_energy_J_per_m2": 2.71, "work_function_eV": [3.35, 3.62], "mean_tensile_surface_stress_averaged_over_directions_N_per_m": 2.7, "outer_atoms_move_out_from_slab_middle_A": [{"Ti": -0.14}, {"Ti": -0.25}]}, "ground_state": {"method": "r²SCAN", "program": "dft", "energy_above_hull_meV_per_atom": 45, "magnetic_order": "none"}, "notes_on_the_results": {"notes": ["The cut breaks 36.4 Ti–W (2.73 to 3.21 Å), 24.3 Ti–Ti (2.75 to 3.40 Å) and 8.1 W–W (2.74 to 3.24 Å) bonds per nm², for the two new faces together.", "Another cut of this face gives 2.74 J/m², as the mean of its two sides."]}, "run_times": {"this_property": ["The learned potential PET-OMat, first guess at the structure, which DFT may not use (8 atoms): 7 s on 4 vCPUs (Intel Xeon).", "The learned potential PET-OMat, screening and relaxations of candidate slabs, 3 runs (at most 112 atoms): from 36 s (1 face) to 88 s (12 faces) on 16 vCPUs, summing to 2.9 min.", "r²SCAN relaxation in a fixed cell, 5 runs (cell with vacuum): from 41 s (24 atoms, 54 k-points, 5 steps) to 3.0 min (48 atoms, 36 k-points, 7 steps) on 16 vCPUs (AMD EPYC), summing to 6.7 min.", "r²SCAN single point, 9 runs: from 21 s (8 atoms, 1,500 k-points) to 2.6 min (48 atoms, 64 k-points, cell with vacuum) on 16 vCPUs, summing to 8.6 min.", "Together these used 4.9 vCPU-hours.", "These runs were for 5 cuts of its faces together."]}}